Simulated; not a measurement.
{"material": "amorphous HfAl₂O₅", "defect": "Nb in place of Al", "method": "These results are calculated by density functional theory, in the hybrid HSE06 unless a key names another functional. The film is modelled by 6 periodic cells, with no surface, which were chosen from 8 for a low energy and a wide gap. First the learned potential PET-MAD-S 1.6 quenched them from the melt at about 70 K/ps, with springs to keep hot anions from pairing. r²SCAN then aged each by keeping whichever of over 100 local disturbances lowered it, and r²SCAN+rVV10 relaxed it to zero stress. Plain r²SCAN then relaxed its atoms once more. Each site is a random Al atom of a cell. The film only relaxes about the defect, and isn't melted or annealed with it, so an impurity that was there during growth may be bonded otherwise. Our plane-wave PAW DFT code relaxed each charge at fixed volume and spin, first in r²SCAN (500 eV) from distorted starts and from the neighbouring charges' structures, and then in HSE06 (450 eV) from the best of those, at the k-point (¼, ¼, ¼), with Γ too for the band edges. Spin–orbit coupling and zero-point motion are left out. Charged cells have Kumagai and Oba's correction, and vertical levels that of Gake et al., both in our own code, with the film's dielectric constants from perturbation theory in r²SCAN, at Γ in one to three of its cells.", "known_error": "In our tests, mostly on vacancies, H and main-group guests in oxides and nitrides, a site's thermodynamic level in HSE06 moved by 0.05 eV in VASP at the same structures (root mean square), by 0.2 in a cell four times as large, and by 0.2 with 60% more starts, which moved a mean of six sites by 0.1. Most hardly moved, and a few by 1 eV or more. Those starts moved HSE06's vertical levels by 0.4 eV, and formation energies in both HSE06 and r²SCAN by 0.2, apart from two sites in Si₃N₄. Where we compared them, HSE06's gaps of such cells lay from about 1.5 eV under measured ones (SiO₂ and AlN) to about 1 over (Nb₂O₅), so whether a level near an edge is in a real film's gap isn't settled.", "check_against_measurements": "In HSE06, eleven vertical levels in amorphous oxides were 0.9 eV from measured absorption, photoemission and detrapping energies (root mean square), which misses our bar of 0.6, though an absorption also has the attraction that these leave out. The error in a change was 1.2 eV, against 2.1 for predicting none. HSE06's thermodynamic levels in two silicate glasses failed against redox potentials in melts: under 80% of pairs were in order, and changes were worse than predicting none. A melt compensates each charge and these cells don't, and the errors follow the defect's charge, by about 1 eV for each unit.", "definitions": "A level is the Fermi level at which two relaxed charges are equal in energy, whatever barrier lies between them. A vertical level keeps the atoms of its first charge, and has no attraction between electron and hole. Each method's edges are its own highest filled and lowest empty levels of the same cell with nothing added. They can be tail states, and they and the film's own traps can lie on the miscoordinated atoms that a fast quench leaves. U is the level at which a charge gains an electron less that at which it loses one. It is given only at sites where every carrier is on or beside the defect, and the spin on the Nb changes in both steps with no bond between anions made or broken, so its mean needn't be the difference of the mean levels. A carrier counts as spread if under about half of it lies in a sphere of 15 atoms' volume. So small a cell can't hold a shallow, hydrogen-like state. A state with no unpaired electron is spin-restricted. Each method has its own state of each charge, which is the lowest that it found, except that one with a spread carrier has to be 0.7 eV lower to count, and one with a carrier trapped elsewhere 0.5 eV. Charges that weren't tried can be lower, as the film itself can trap further carriers. A bond is any contact within 0.45 Å of the covalent radii's sum that no third atom bridges at over 80°. Formation energies have the Fermi level at the method's own valence edge, and exchange atoms with bcc Nb and fcc Al. They leave out what the glass itself gained, where undoing the defect shows a gain. If the Nb held all the change, its formal valence would be the charge plus 3. An atom's spin or share is that in its Voronoi cell.", "charges_tried": ["+2", "+1", "0", "−1"], "site": "1 of 6", "place_angstrom": [3.57, 0.97, 8.9], "bonds_of_the_Al_that_was_there_in_r2scan": "O at 1.81, O at 1.81, O at 1.83, O at 1.86, O at 2.08 Å", "the_host_cells_atoms_by_number_of_bonds_in_r2scan": {"Al": {"4": 7, "5": 19, "6": 2}, "Hf": {"5": 1, "6": 4, "7": 8, "8": 1}, "O": {"2": 2, "3": 48, "4": 20}}, "structure_before_relaxing_made_from_the_r2scan_host": {"lattice_angstrom": [[10.701, 0.429, -0.087], [0.432, 10.55, 0.058], [-0.091, 0.06, 11.03]], "positions_angstrom": {"Al1": [8.18, 1.33, 3.96], "Al2": [1.84, 8.14, 5.42], "Al3": [6.03, 7.65, 1.26], "Al4": [7.5, 6.1, 3.25], "Al5": [4.05, 1.26, 1.24], "Al6": [1.04, 1.0, 4.58], "Al7": [5.02, 3.07, 10.17], "Al8": [5.67, 1.06, 7.17], "Al9": [3.54, 5.79, 11.49], "Al10": [9.41, 4.62, 0.32], "Al11": [4.93, 4.91, 3.36], "Al12": [7.87, 7.43, 9.69], "Al13": [9.04, 1.75, 6.68], "Al14": [6.92, 3.25, 7.72], "Al15": [5.75, 8.58, 8.24], "Al16": [7.53, 7.32, 6.59], "Al17": [1.52, 2.68, 6.97], "Al18": [4.56, 9.72, 5.93], "Al19": [3.55, 9.8, 3.42], "Al20": [8.38, 9.15, 2.15], "Al21": [6.75, 5.09, 10.49], "Al22": [5.56, 7.41, 4.66], "Al23": [1.27, 4.99, 5.55], "Al24": [7.17, 3.0, 2.05], "Al25": [10.53, 2.21, 2.16], "Al26": [9.54, 9.46, 4.95], "Al27": [5.02, 1.67, 4.08], "Hf28": [1.59, 10.29, 7.63], "Hf29": [3.28, 8.94, -0.15], "Hf30": [6.68, 10.73, 10.71], "Hf31": [8.6, 4.65, 5.59], "Hf32": [10.26, 10.85, 10.45], "Hf33": [10.01, 4.77, 8.39], "Hf34": [0.98, 8.99, 2.26], "Hf35": [10.34, 6.63, 2.71], "Hf36": [1.98, 3.88, 2.41], "Hf37": [4.54, 4.37, 6.23], "Hf38": [2.85, 7.07, 8.22], "Hf39": [10.35, 7.93, 7.48], "Hf40": [1.39, 2.87, 10.62], "Hf41": [0.49, 6.99, 10.68], "O42": [7.77, 4.12, 0.75], "O43": [2.21, -0.12, 9.38], "O44": [5.91, 6.91, 2.87], "O45": [2.28, 8.47, 3.8], "O46": [3.92, 5.57, 7.66], "O47": [8.78, 2.19, 2.43], "O48": [4.36, 7.45, 0.81], "O49": [1.09, 3.23, 8.57], "O50": [11.25, 6.41, 8.71], "O51": [6.91, 9.18, 9.52], "O52": [6.84, 9.27, 1.28], "O53": [7.34, 1.5, 7.35], "O54": [7.25, 6.62, 4.98], "O55": [9.96, 6.26, 0.68], "O56": [0.4, 1.39, 6.24], "O57": [4.9, 4.82, 10.82], "O58": [1.22, 8.4, 8.51], "O59": [2.63, 2.28, 1.32], "O60": [0.47, 9.01, 6.15], "O61": [5.11, 2.75, 7.21], "O62": [5.61, 2.14, 0.77], "O63": [2.95, 10.68, 4.95], "O64": [8.56, 2.8, 5.08], "O65": [6.7, 4.52, 6.45], "O66": [4.15, 0.7, 2.89], "O67": [4.6, 5.9, 4.83], "O68": [1.1, 2.42, 3.57], "O69": [1.18, 7.02, 1.69], "O70": [2.02, 4.62, 0.33], "O71": [8.42, 10.05, 3.61], "O72": [3.07, 8.68, 6.64], "O73": [6.48, 3.74, 9.33], "O74": [4.26, 8.16, 9.1], "O75": [5.04, 10.22, 7.71], "O76": [9.79, 9.53, 1.17], "O77": [8.03, 0.95, 10.65], "O78": [5.19, 0.65, 5.5], "O79": [3.66, 5.06, 2.17], "O80": [6.91, 6.78, 0.01], "O81": [4.58, 10.53, 11.15], "O82": [8.78, 3.42, 7.53], "O83": [1.17, 5.21, 3.82], "O84": [10.11, 3.74, 10.13], "O85": [3.32, 2.5, 9.88], "O86": [9.06, 6.25, 7.04], "O87": [5.36, 1.34, 9.22], "O88": [10.69, 4.52, 6.23], "O89": [0.11, 0.19, 3.27], "O90": [10.96, 1.52, 0.46], "O91": [6.58, 1.87, 3.36], "O92": [1.4, 6.61, 6.29], "O93": [8.47, 5.59, 9.7], "O94": [8.94, 0.54, 5.42], "O95": [8.76, 8.59, 6.32], "O96": [2.52, 6.86, 10.29], "O97": [2.85, 9.69, 1.76], "O98": [2.57, 1.3, 7.43], "O99": [10.47, 8.35, 3.78], "O100": [6.9, 7.16, 8.23], "O101": [4.43, 3.36, 4.22], "O102": [6.62, 4.52, 2.99], "O103": [9.51, 8.24, 9.44], "O104": [2.5, 3.84, 6.05], "O105": [8.4, 7.4, 2.43], "O106": [5.84, 8.25, 6.37], "O107": [10.1, 0.73, 8.36], "O108": [1.08, 8.97, 11.05], "O109": [10.76, 3.94, 1.51], "O110": [9.09, 5.32, 3.73], "O111": [4.79, 8.92, 4.29], "Nb112": [3.57, 0.97, 8.9]}}, "gap_in_hse06_ev": 5.98, "gap_in_r2scan_ev": 4.72, "levels": [{"charges": "+2/+1", "above_valence_edge_in_hse06_ev": 3.39, "below_conduction_edge_in_hse06_ev": 2.59, "above_valence_edge_in_r2scan_ev": 2.61}, {"charges": "+1/0", "above_valence_edge_in_hse06_ev": 4.37, "below_conduction_edge_in_hse06_ev": 1.61, "above_valence_edge_in_r2scan_ev": 3.46}, {"charges": "0/−1", "above_valence_edge_in_hse06_ev": 4.62, "below_conduction_edge_in_hse06_ev": 1.36, "above_valence_edge_in_r2scan_ev": 3.68}], "vertical_levels": [{"from_charge": "+2", "to_charge": "+1", "above_valence_edge_in_hse06_ev": 4.56, "below_conduction_edge_in_hse06_ev": 1.42}, {"from_charge": "+1", "to_charge": "+2", "above_valence_edge_in_hse06_ev": 2.19, "below_conduction_edge_in_hse06_ev": 3.79}, {"from_charge": "+1", "to_charge": "0", "above_valence_edge_in_hse06_ev": 5.57, "below_conduction_edge_in_hse06_ev": 0.41}, {"from_charge": "0", "to_charge": "+1", "above_valence_edge_in_hse06_ev": 3.01, "below_conduction_edge_in_hse06_ev": 2.97}, {"from_charge": "0", "to_charge": "−1", "above_valence_edge_in_hse06_ev": 6.09, "below_conduction_edge_in_hse06_ev": -0.11, "notes_on_hse06": ["Here it lies within the conduction band."]}, {"from_charge": "−1", "to_charge": "0", "above_valence_edge_in_hse06_ev": 3.36, "below_conduction_edge_in_hse06_ev": 2.62}], "u_by_charge_in_hse06_ev": {"+1": 0.98, "0": 0.25}, "states_in_hse06": [{"charge": "+2", "unpaired_electrons": 0, "lowest_of_the_charges_tried_at_fermi_levels": "below 3.39 eV", "formation_energy_in_r2scan_ev": -3.05, "correction_included_in_hse06_ev": 0.89, "bonds_of_the_added_Nb": "O at 1.88, O at 1.90, O at 1.92, O at 1.95, O at 2.10, O at 2.28, O at 2.58 Å", "unpaired_electrons_tried_in_either_method": [0], "starts": {"HSE06": 1, "r²SCAN": 7}, "largest_force_ev_per_angstrom": 0.035, "relaxed_positions_of_atoms_that_moved_over_0.15_angstrom": {"Al7": [5.1, 3.14, 10.29], "Al8": [5.75, 1.05, 6.92], "Al17": [1.35, 2.76, 6.93], "O61": [4.96, 2.58, 7.28], "O65": [6.61, 4.38, 6.46], "O78": [5.21, 0.58, 5.35], "O81": [4.49, 10.63, 10.95], "O85": [3.35, 2.65, 9.82], "O87": [5.49, 1.43, 9.35]}}, {"charge": "+1", "unpaired_electrons": 1, "carriers": "on or beside the defect", "lowest_of_the_charges_tried_at_fermi_levels": "above 3.39 eV and below 4.37 eV", "formation_energy_in_r2scan_ev": -0.43, "correction_included_in_hse06_ev": 0.33, "bonds_of_the_added_Nb": "O at 1.96, O at 1.97, O at 2.00, O at 2.00, O at 2.17, O at 2.38, O at 2.49 Å", "atoms_with_most_spin": [{"atom": "Nb112", "spin": 0.76}], "unpaired_electrons_tried_in_either_method": [1], "starts": {"HSE06": 1, "r²SCAN": 9}, "largest_force_ev_per_angstrom": 0.028, "relaxed_positions_of_atoms_that_moved_over_0.15_angstrom": {"Al7": [5.09, 3.18, 10.31], "Al8": [5.75, 1.03, 6.9], "O61": [4.94, 2.56, 7.28], "O65": [6.61, 4.35, 6.45], "O75": [5.21, 10.25, 7.64], "O78": [5.19, 0.58, 5.34], "O81": [4.53, 10.65, 11.03], "O85": [3.38, 2.7, 9.99], "O87": [5.53, 1.49, 9.4], "O98": [2.48, 1.28, 7.31], "Nb112": [3.68, 1.08, 8.84]}}, {"charge": "0", "unpaired_electrons": 2, "carriers": "on or beside the defect", "lowest_of_the_charges_tried_at_fermi_levels": "above 4.37 eV and below 4.62 eV", "formation_energy_in_r2scan_ev": 3.03, "bonds_of_the_added_Nb": "O at 2.00, O at 2.00, O at 2.03, O at 2.05, O at 2.31, O at 2.33 Å", "atoms_with_most_spin": [{"atom": "Nb112", "spin": 1.24}, {"atom": "Hf40", "spin": 0.21, "from_the_added_atom_angstrom": 3.1, "bonds": "O at 2.08, O at 2.09, O at 2.09, O at 2.11, O at 2.14, O at 2.40, O at 2.62 Å"}, {"atom": "O85", "spin": 0.12, "from_the_added_atom_angstrom": 2.0, "bonds": "Al at 1.77, Nb at 2.03, Hf at 2.11 Å"}, {"atom": "O43", "spin": 0.1, "from_the_added_atom_angstrom": 2.0, "bonds": "Nb at 2.00, Hf at 2.06, Hf at 2.08 Å"}], "other_minima": [{"uncorrected_energy_over_this_in_hse06_ev": 0.14, "unpaired_electrons": 2}], "unpaired_electrons_tried_in_either_method": [0, 2], "starts": {"HSE06": 3, "r²SCAN": 12}, "largest_force_ev_per_angstrom": 0.046, "relaxed_positions_of_atoms_that_moved_over_0.15_angstrom": {"Al7": [5.15, 3.23, 10.31], "Al17": [1.38, 2.7, 6.91], "O43": [2.16, -0.31, 9.29], "O57": [5.02, 4.95, 10.94], "O61": [5.0, 2.68, 7.28], "O62": [5.64, 2.25, 0.89], "O73": [6.51, 3.89, 9.34], "O81": [4.52, 10.68, 11.08], "O85": [3.45, 2.94, 9.94], "O87": [5.49, 1.54, 9.42], "O98": [2.43, 1.29, 7.36], "Nb112": [3.53, 1.13, 9.02]}}, {"charge": "−1", "unpaired_electrons": 1, "carriers": "on or beside the defect", "lowest_of_the_charges_tried_at_fermi_levels": "above 4.62 eV", "formation_energy_in_r2scan_ev": 6.71, "correction_included_in_hse06_ev": -0.12, "bonds_of_the_added_Nb": "O at 2.10, O at 2.12, O at 2.17, O at 2.18, O at 2.20, O at 2.21, O at 2.53 Å", "atoms_with_most_spin": [{"atom": "Nb112", "spin": 0.58}, {"atom": "Hf28", "spin": 0.16, "from_the_added_atom_angstrom": 3.0, "bonds": "O at 2.07, O at 2.09, O at 2.11, O at 2.13, O at 2.20, O at 2.26, O at 2.42 Å"}], "other_minima": [{"uncorrected_energy_over_this_in_hse06_ev": 0.59, "unpaired_electrons": 3, "carriers": "some trapped elsewhere in the film"}], "unpaired_electrons_tried_in_either_method": [1, 3], "starts": {"HSE06": 2, "r²SCAN": 16}, "largest_force_ev_per_angstrom": 0.017, "relaxed_positions_of_atoms_that_moved_over_0.15_angstrom": {"Al7": [5.06, 2.96, 10.07], "Al8": [5.49, 1.21, 7.29], "Al13": [8.91, 1.69, 6.76], "Al17": [1.69, 2.59, 6.98], "Al18": [4.26, 10.05, 5.95], "Hf28": [1.42, 10.36, 7.64], "Hf29": [3.29, 8.83, -0.01], "Hf32": [10.42, 10.89, 10.36], "Hf40": [1.4, 2.6, 10.51], "O43": [1.29, 0.61, 9.52], "O46": [3.91, 5.75, 7.6], "O53": [7.18, 1.6, 7.25], "O61": [5.01, 2.93, 7.43], "O72": [2.97, 8.79, 6.64], "O74": [4.21, 8.41, 9.08], "O75": [5.14, 10.14, 7.6], "O78": [4.94, 0.93, 5.58], "O85": [3.38, 2.32, 9.91], "O87": [5.47, 1.24, 9.22], "O98": [2.61, 1.1, 7.35], "O106": [5.9, 8.03, 6.42], "O107": [9.78, 0.71, 8.16], "O111": [4.77, 9.04, 4.47], "Nb112": [3.45, 0.36, 9.15]}}]}